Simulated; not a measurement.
{"formula": "CaAu2Al3", "space_group": "C2/m", "property": "Bader charges", "method": {"name": "r²SCAN, with Bader's analysis of the density", "program": "our DFT code", "known_error": "In our tests on over 100 crystals, our DFT code's and VASP's mean charges of an element differed by 0.01 e in the median, and by about 0.3 e at most, in perchlorates, where our DFT code's match a calculation with all the electrons."}, "notes": ["Sites are numbered by element in the order of the structure's list, and are given only where an element's atoms differ by 0.05 e or more.", "A Bader charge is not an oxidation state: in a salt it's usually smaller, and in an alloy it also counts how the atoms share the space.", "Our own script averages the atoms' charges, and gives any maximum of the density on a bond between two like atoms of a non-metal or metalloid to those atoms.", "Electrons between the atoms, as in an electride, count as an atom's unless the density has a maximum there.", "The values leave out spin–orbit coupling."], "structure": {"cell": {"a": 15.094, "b": 4.228, "c": 8.383, "beta": 114.41}, "sites": [["Ca", "4i", 0.1411, 0, 0.0866], ["Au", "4i", 0.1746, 0, 0.6361], ["Au", "4i", 0.488, 0, 0.8277], ["Al", "4i", 0.0135, 0, 0.346], ["Al", "4i", 0.3245, 0, 0.5559], ["Al", "4i", 0.3685, 0, 0.2448]], "relaxed_in": "r²SCAN", "starting_structure": "a calculated one from the Alexandria database"}, "values": {"mean_charges_e": {"Ca": 1.43, "Au": -2.97, "Al": 1.5}, "charges_of_unlike_sites_e": {"Au1": -3.22, "Au2": -2.72, "Al1": 1.51, "Al2": 1.69, "Al3": 1.31}, "mean_basin_volumes_Å3": {"Ca": 14.8, "Au": 36.9, "Al": 11.1}}, "ground_state": {"method": "r²SCAN", "program": "our DFT code", "energy_above_hull_meV_per_atom": 86, "magnetic_order": "none"}, "notes_on_the_results": {"notes": ["The remaining notes are on the crystal's structure and ground state.", "Another structure of this formula, one from Alexandria in space group C2/m too but with its atoms arranged differently, lies 63 meV per atom below the crystal."]}, "run_times": {"this_property": ["Our DFT code, r²SCAN single point with Bader charges (12 atoms, 432 k-points): 35 s on 16 vCPUs (Intel Xeon)."]}}